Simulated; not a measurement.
{"formula": "IrZnSn", "space_group": "P4/nmm", "property": "Mössbauer parameters", "of": {"nucleus": "193Ir"}, "method": {"name": "r²SCAN", "program": "dft", "known_error": "These runs use's own PAW data, which differ from the ground state's."}, "notes": ["Spin–orbit coupling is left out, which can move the gradients at and beside Ir and Sn. In our tests it moved some heavy elements' by next to nothing, and Bi's in Bi₂Se₃ by over half."], "structure": {"origin_choice": 2, "cell": {"a": 4.24, "c": 5.987}, "sites": [["Ir", "2a", 0.75, 0.25, 0], ["Zn", "2c", 0.25, 0.25, 0.2621], ["Sn", "2c", 0.25, 0.25, 0.7101]], "relaxed_in": "r²SCAN", "starting_structure": "a calculated one from the Alexandria database"}, "values": {"sites": {"Ir": {"isomer_shift_mm_per_s": -0.93, "quadrupole_splitting_mm_per_s": 0.58, "Vzz_1e21_V_per_m2": 3.78, "asymmetry": 0, "Vzz_axis": "along c"}}}, "ground_state": {"method": "r²SCAN", "program": "dft", "energy_above_hull_meV_per_atom": 67, "magnetic_order": "none"}, "notes_on_the_results": {"notes": ["The parameters are for atoms at rest. Velocities are for the γ ray of 73 keV. The splitting has the sign of eQVzz, for the ground level's tabulated quadrupole moment Q of +751 mb (Stone, IAEA, INDC(NDS)-0833, 2021).", "By Löwdin's projections in the DFT code, Ir's d orbitals hold 8.30 electrons, and dxy + dx²−y² − (dxz + dyz)/2 − dz² is −0.14, with z along the axis of Vzz. These counts move charge from anions to cations, so they compare only between sites with like neighbours, and to about 0.03 electron. A positive imbalance makes Vzz more positive, but uneven p orbitals, which aren't counted, often outweigh it.", "The isomer shift is against Ir metal, from the density at the nucleus by a straight line that is fitted to the measured shifts of 7 sites. So few sites make the known error itself unsure, and five of them are complex ions, which we calculated in salts of our own choice."]}, "run_times": {"this_property": ["r²SCAN single point with electric field gradients (6 atoms, 3,528 k-points): 41 s on 4 vCPUs (Intel Xeon).", "r²SCAN single point with electric field gradients on a coarser k-mesh as a check (6 atoms, 1,694 k-points): 22 s on 4 vCPUs (Intel Xeon).", "r²SCAN single point (6 atoms, 810 k-points): 13 s on 4 vCPUs (AMD EPYC).", "Together these used 5.1 vCPU-minutes."]}}